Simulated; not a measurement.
{"formula": "ZnAlPSe", "space_group": "R3m", "property": "point defect", "of": {"defect": "F on Se's site"}, "method": {"name": "r²SCAN supercell at one k-point, searched from several starting structures in PBEsol, corrected for its size, and set against HSE06's band edges", "program": "VASP 6.6.1, with our DFT code for the band edges and the permittivity, and pydefect 0.10.1 for the correction"}, "notes": ["Charges from +1 to −3 were calculated, in a supercell of 48 atoms whose images lie 10.4 Å apart. There, at one mean-value k-point, away from Γ, VASP relaxed 20 defect structures with PBEsol, and then, with r²SCAN, the best at each charge that the defect held. A relaxation stops, often at its first step in the second functional, once it is predicted to gain under 4 meV more in the first or 8 meV in the second, and that gain is counted. One that runs out of steps may have up to 50 meV left. The size correction (after Kumagai and Oba) uses a static permittivity of 9.4 to 9.6 by axis.", "F₂ is taken as no richer than at 1000 K and 1 bar, and all else is at 0 K.", "The remaining notes are on the crystal's structure and ground state.", "The gap in r²SCAN is typically 20 to 30% too narrow, by our tests."], "caution": "Some of these results are doubtful; see the notes after them.", "structure": {"cell": {"a": 3.924, "c": 19.337}, "sites": [["Zn", "3a", 0, 0, 0], ["Al", "3a", 0, 0, 0.4908], ["P", "3a", 0, 0, 0.1207], ["Se", "3a", 0, 0, 0.617]], "relaxed_in": "r²SCAN", "starting_structure": "a calculated one, made by putting other elements into a structure from the Materials Project or the Crystallography Open Database and relaxing it with the learned potential PET-OMat"}, "values": {"host_band_gap_eV": 2.91, "stable_charges": [1, -1], "transition_levels": [{"charges": "+1/-1", "above_valence_band_eV": 2.0, "below_conduction_band_eV": 0.92}], "formation_energy_with_fermi_level_at_valence_band_top_eV": {"+1": 0.2, "0": 2.55, "-1": 4.19, "-2": 7.3, "-3": 10.56}, "formation_energy_with_fermi_level_in_mid_gap_eV": 1.66, "growth_for_these_energies": {"favours_the_defect": "most", "chemical_potentials_from_elements_at_0_K_eV": {"F": -4.89, "Se": -1.7}, "in_equilibrium_with": ["the phases into which the crystal would decompose, in its place", "elemental Zn", "solid AlP from the Materials Project", "solid ZnSe from the Materials Project", "solid AlF₃ from the Materials Project", "solid Zn₃P₂ from the Materials Project"]}, "capture_of_a_carrier": {"charge_before": -1, "captures": "hole", "zero_phonon_line_eV": 1.64, "relaxation_energy_eV": 0.6, "mean_phonon_energy_meV": 23, "huang_rhys_factor": 25.5, "classical_barrier_to_nonradiative_capture_eV": 0.46, "emission_peak_if_radiative_eV": 1.05, "emission_width_at_300_K_eV": 0.43}}, "ground_state": {"method": "r²SCAN", "program": "our DFT code", "energy_above_hull_meV_per_atom": 9, "magnetic_order": "none"}, "notes_on_the_results": {"notes": ["Aligned by the mean electrostatic potential, HSE06's valence-band top lies 0.33 eV below r²SCAN's, and its conduction-band bottom 0.10 eV above r²SCAN's, whose gap is 2.49 eV with the supercell's settings. Unless it is said below, a deep level stays put while those edges move, so its depth changes by that edge's shift.", "The level (+1/−1) takes more than one electron at once (negative U), and there the charge 0 lies 0.35 eV higher.", "At a charge of +1, it has 1 Al at 1.73 Å, where Se had 1 Al at 2.44 Å and 3 Zn at 2.46 Å (of which 3 Zn are now 2.91 to 3.13 Å away), and lies 0.6 Å off the site. At a charge of −1, it has 1 Al at 1.75 Å and 1 Zn at 2.18 Å, where Se had 1 Al at 2.44 Å and 3 Zn at 2.46 Å (of which 2 Zn are now 2.96 to 2.99 Å away), and lies 1.2 Å off the site, and 2 Zn atoms have moved 0.7 Å towards the defect's site.", "At a charge of −3 it or the atoms near it can rearrange, but the best such structure that was found misses being stable by 0.55 eV where it comes nearest: it has 1 Al at 1.70 Å and 1 Zn at 2.64 Å, where Se had 1 Al at 2.44 Å and 3 Zn at 2.46 Å (of which 2 Zn are now 2.74 to 2.94 Å away), and lies 1.0 Å off the site, and 2 Zn atoms have moved 1.0 Å off their sites.", "These energies put the crystal 9 meV per atom above its competing phases of other formulas, which is within the functional's error, so it is taken as level with them, which narrows the chemical potentials' range or fixes them.", "At a charge of −1 the defect can capture a hole from the valence-band top, which frees 1.64 eV. The atoms then move, by 5.1 amu^½ Å in mass-weighted distance, and give 0.60 eV to phonons, so the emission peaks at 1.05 eV. Of that relaxation, 0.07 eV is the correction for the cell's size, mostly for the ions' polarisation beyond it. The motion and its forces are only those within the cell. By the forces that set off that motion, the phonons' mean energy is 23 meV, and so the Huang–Rhys factor is 26. That makes the band 0.28 eV wide at half its height in the cold, and 0.43 eV at 300 K. The two states' parabolas cross 0.46 eV up, which is the classical barrier to capture without light. Any error in HSE06's gap passes into these energies. This capture is at the level (0/−1), 1.64 eV above the valence-band top and 1.27 eV below the conduction-band bottom. That isn't among the levels above, since the state at a charge of 0 misses being stable by 0.35 eV where it comes nearest. In that state, with one unpaired electron and 49% of the atoms' spin on two Zn, it has 1 Al at 1.77 Å and 1 Zn at 2.34 Å, where Se had 1 Al at 2.44 Å and 3 Zn at 2.46 Å (of which 2 Zn are now 2.86 to 2.93 Å away), and lies 0.8 Å off the site. Stiff modes rule the phonons' mean energy, so the Huang–Rhys factor is a lower bound. In our tests in GaN, this method's emission peaks were 0.15 to 0.9 eV too low.", "The size correction reaches 2.0 eV, so the energy at a charge of −3 is less sure. Only the nearest neighbours are listed, so longer bonds may be left out. HSE06 often makes so wide a gap too narrow, by a few tenths of an eV or, in the widest, by over 2 eV, so levels may lie further from one edge or both than is given, and one just inside the true gap may be missed. The edges' error also passes into the formation energies of charged states, and of those with a shallow or localised carrier."], "on_the_method": {"known_error": "Twenty donors' levels were 0.15 eV from measured ones on average, but the seven deeper than 0.1 eV were 0.4 off and the worst 1.4; formation energies were 0.5 eV off for Schottky and Frenkel pairs, nearly all in halides, and a like calculation of neutral oxygen vacancies was 0.8 eV off."}}, "run_times": {"this_property": ["Our DFT code, r²SCAN single point (4 atoms, 108 k-points): 4 s on 4 vCPUs (Intel Xeon 6975P-C).", "Our DFT code, HSE06 single point (4 atoms, 108 k-points): 13 s on 16 vCPUs (AMD EPYC).", "Our DFT code, r²SCAN single point with band energies (4 atoms, 256 k-points, bands at 4 k-points): 7 s on 4 vCPUs (AMD EPYC).", "Our DFT code, r²SCAN DFPT Γ-point phonons, permittivity and Born charges with their ground state (4 atoms, 196 k-points, further k-points of its own for the field's response): 34 s on 4 vCPUs (AMD EPYC).", "pydefect, finite-size charge corrections, 22 runs: 2 to 3 s each on 4 vCPUs (AMD EPYC), summing to 51 s.", "Its runs, timed or not, include those on the perfect crystal, and any on an element, but not those behind its hull of competing phases."]}}